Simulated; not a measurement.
{"formula": "LaYO3", "space_group": "Ibca", "property": "barrier to an ion's migration", "of": {"ion": "La", "charge": 3, "mechanism": "vacancy", "path": "the easiest that leads in all three directions"}, "method": {"name": "r²SCAN in a supercell, on paths from nudged elastic bands in the learned potential PET-MAD", "program": "The DFT code, with UPET 0.3.1 and ASE 3.30 for the paths"}, "notes": ["The barrier is the least energy, above the lowest form of one isolated vacancy, at which the hops that were found join into one network in three directions. The energy to make the vacancy, its binding to other defects, and zero-point motion are left out.", "The supercell has 80 atoms and repeats every 11.0 Å, with the crystal's lattice held. The vacancy is made by removing La³⁺, against a uniform background charge, so no polaron goes with it. A real vacancy may take a lower charge than that.", "The potential's own figures and the size corrections come from structures that the learned potential PET-MAD relaxed and DFT didn't. The potential was trained on r²SCAN, and has no notion of charge.", "Each energy has its own size correction, for the strain between the defect and its periodic copies, which the potential finds in a cell of 320 atoms. By a sum over point charges, the charge's interaction with its copies makes the barrier too high by about 5.3 eV divided by the static permittivity, which wasn't calculated.", "An element's sites are numbered in the order in which the structure lists them.", "The search follows a limited number of forms and hops, and can miss a lower path.", "Fixed settings of the search for hops, unless a run says otherwise: BFGS relaxes the defect's forms to 0.015 eV/Å or for 150 steps, whichever comes first. Each hop is first relaxed halfway along, in up to 5 of the roomiest ways past the atoms in between. Only hops that may bear on a barrier, and a few more, get a band, by one of those ways. Another way gets one only if its middle lies below that band's top, so a lower way can be missed. A band starts with 5 to 9 images between its ends, and has springs of 1 eV/Å² and the improved tangent. FIRE moves it to 0.3 eV/Å or for 25 steps, and then, with its top image climbing and looser limits for the others, to 0.04 eV/Å or for 80 steps. A band that passes a resting place is split there. A top image that hasn't settled is then moved on its own, by BFGS. A hop is given up if its ends relax to other places, if over 0.12 eV/Å is left on its top image, or if an atom jumps over 2.2 Å between images. In a larger cell BFGS relaxes each form and saddle to 0.01 eV/Å or for 110 steps, with a saddle kept from moving along its band. Any band still running 120 minutes into the search is stopped, and so is any relaxation at 180 minutes.", "Fixed settings of DFT's correction of a hop: it takes up to 10 quasi-Newton steps, which start from the potential's force constants and move no atom over 0.2 Å. They end once the next is predicted to change the energy by under 0.02 eV, or 0.06 after the last that is allowed, and that change is added. A saddle whose first forces reach 0.15 eV/Å (rms) is also tested by a step off it, if any step is left.", "The remaining notes are on the crystal's structure and ground state.", "The gap in r²SCAN is typically 20 to 30% too narrow, by our tests."], "caution": "Some of these results are doubtful; see the notes after them.", "values": {"barrier_in_all_three_directions_by_its_own_sites_alone_eV": 3.96, "hops_calculated_in_DFT": [{"between": "La1 and La1", "length_Å": 5.51, "direction": "along c", "saddle_above_the_lowest_form_eV": 3.96}, {"between": "La2 and La2", "length_Å": 5.54, "direction": "in the bc plane", "saddle_above_the_lowest_form_eV": 4.23}], "neighbours_of_the_moving_ion": {"at_the_limiting_saddle": "6 O at 2.25 to 2.58 Å and 3 Y at 2.87 to 3.10 Å", "nearest_other_atom_there": "Y at 3.39 Å", "nearest_O_there_had_they_not_moved": "2.14 to 2.58 Å", "nearest_O_when_it_is_on_its_lattice_site": "6 at 2.40 to 2.47 Å"}, "size_correction_in_the_barrier_eV": -0.41, "by_the_learned_potential_alone": {"barrier_in_all_three_directions_by_its_own_sites_alone_eV": 3.95, "energies_along_the_limiting_hop_without_size_correction_eV": [0.01, 0.54, 1.49, 3.25, 4.12, 4.36, 4.16, 3.42, 1.64, 0.56, 0.0], "limiting_hop_bows_by_Å": 0.4}}, "structure": {"cell": {"a": 10.971, "b": 10.992, "c": 11.023}, "sites": [["La", "8a", 0, 0, 0], ["La", "8d", 0.25, 0.2236, 0], ["Y", "8c", 0.2182, 0, 0.25], ["Y", "8e", 0, 0.25, 0.2779], ["O", "16f", 0.098, 0.142, 0.1342], ["O", "16f", 0.1308, 0.1037, 0.8497], ["O", "16f", 0.1404, 0.1262, 0.3907]], "relaxed_in": "r²SCAN", "starting_structure": "an ordered model of a disordered alloy, made by putting other elements into a structure from the Materials Project or the Crystallography Open Database and relaxing it with the learned potential PET-OMat"}, "ground_state": {"method": "r²SCAN", "program": "dft", "energy_above_hull_meV_per_atom": 32, "magnetic_order": "none"}, "notes_on_the_results": {"notes": ["Only hops between La's own sites were tried, and the limiting one is 5.51 Å long, while Y has like sites 3.65 Å from them. A path by way of those is probably lower, so this needn't be La's real barrier. In three zinc-blende alloys, an ion's barrier by such long hops was 1.7 to 2.3 times that by short ones, at a composition where it had most of the sites.", "As the potential relaxes it, without DFT, the vacancy is lowest at La1. It is 0.18 eV higher at La2.", "The path also needs 2 other kinds of hop, with lower saddles, which this calculation left to the potential.", "On the potential's vacancy and saddle, r²SCAN found forces of 0.18 eV/Å (rms). Relaxing them in r²SCAN moved atoms by up to 0.05 Å. That took 1 step for the vacancy and 1 step for the saddle.", "Of 8 candidate hops, the potential has a finished band for 4. With no correction for the cell's size, it has the limiting hop's top at 4.36 eV. The lowest hops that this calculation left to the potential are one from La1 to La2, of 4.09 Å along ⟨110⟩, with its top at 1.56 eV; one from La1 to La2, of 3.68 Å in the ab plane, at 2.25 eV.", "The easiest path, which crosses the crystal along a, takes 1.62 eV, by a calculation that rests partly on structures which only the potential relaxed. The 1.62 eV is by La's own sites alone, and a path by way of Y's is probably lower.", "The potential's own barrier is rough, as any over 3 eV is, since a potential learns few cells that are so squeezed.", "In the supercell the potential has 1.56 eV for the saddle that limits its own easiest path, and on the same structures, with no atom moved, a second potential, PET-OMat, has 1.56 eV.", "The remaining notes are on the crystal's structure and ground state.", "Another structure of this formula, one from the Materials Project in space group Pnma, lies 16 meV per atom below the crystal."]}, "run_times": {"this_property": ["The learned potential PET-MAD, relaxations and nudged elastic bands for a vacancy's hops, then single points of the smaller cell in PET-OMat (79 atoms, at least 4 paths, minima and saddles relaxed again with 319 atoms): 4.4 min on 16 vCPUs (AMD EPYC).", "The learned potential PET-MAD, finite-difference Hessian to precondition DFT's steps, 3 runs (79 atoms): 55 to 98 s each on 4 vCPUs (AMD EPYC), summing to 3.9 min.", "r²SCAN single point, 8 runs (79 atoms, 1 k-point, charged cell): 26 to 36 s each on 4 vCPUs (AMD EPYC), summing to 4.3 min.", "Together these used 1.7 vCPU-hours."]}}